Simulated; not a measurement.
{"formula": "K2TeI6", "space_group": "P2_1/c", "property": "point defect", "of": {"defect": "I vacancy", "site": ["I", "4e", 0.1636, 0.0047, 0.2533]}, "method": {"name": "HSE06 supercell at one k-point, with the atoms held where r²SCAN+rVV10 left them after a search in PBEsol, and corrected for its size", "program": "VASP 6.6.1, with our DFT code for the band gap and the permittivities, and pydefect 0.10.1 for the correction", "known_error": "Seven anion vacancies' levels were 0.5 eV from measured ones on average."}, "notes": ["Charges from +1 to −1 were calculated, in a supercell of 54 atoms whose images lie 11.4 Å apart. There, at one mean-value k-point, away from Γ, VASP relaxed nine defect structures with PBEsol, and then, with r²SCAN+rVV10, the best at each charge that the defect held. A relaxation stops, often at its first step in the second functional, once it is predicted to gain under 4 meV more in the first or 8 meV in the second, and that gain is counted. One that runs out of steps may have up to 50 meV left. The size correction (after Kumagai and Oba) uses a static permittivity of 8.2 to 8.8 by axis. Of three sites it is on the one that is lowest at a charge of +1, by 0.10 and 0.11 eV in PBEsol. Its other charges were started only there, and on another site its levels may differ.", "The remaining notes are on the crystal's structure and ground state.", "The gap of a halide in r²SCAN+rVV10 is typically 25 to 35% too narrow, by our tests.", "With spin–orbit coupling a gap in r²SCAN+rVV10 is usually too narrow, so it needn't be nearer the real one than the gap without."], "caution": "The crystal's structure or ground state is in some doubt; see the notes after the results.", "values": {"host_band_gap_eV": 2.17, "stable_charges": [1, 0, -1], "transition_levels": [{"charges": "+1/0", "above_valence_band_eV": 1.09, "below_conduction_band_eV": 1.08}, {"charges": "0/-1", "above_valence_band_eV": 1.55, "below_conduction_band_eV": 0.61}]}, "structure": {"cell": {"a": 7.889, "b": 8.269, "c": 13.759, "beta": 124.45}, "sites": [["K", "4e", 0.2818, 0.0854, 0.7532], ["Te", "2a", 0, 0, 0], ["I", "4e", 0.1636, 0.0047, 0.2533], ["I", "4e", 0.2307, 0.6976, 0.0382], ["I", "4e", 0.3529, 0.1968, 0.0466]], "relaxed_in": "r²SCAN+rVV10", "starting_structure": "a calculated one from the Materials Project"}, "ground_state": {"method": "r²SCAN+rVV10", "program": "our DFT code", "energy_above_hull_meV_per_atom": 0, "magnetic_order": "none"}, "notes_on_the_results": {"notes": ["VASP then ran HSE06 on three of the defect's structures and on the perfect cell, with the atoms held. Those are the states that were stable in r²SCAN or might become so, and the hybrid hasn't tested any other charge. The valence-band top is the perfect cell's highest level, moved by r²SCAN's step from its k-point to the true top, and the gap of 2.2 eV is HSE06's by our DFT code. These values leave out spin–orbit coupling, which narrows the ground state's gap by 0.24 eV.", "As the Fermi level rises through the gap, the defect's charge goes from +1 to 0, then −1. (+1/0) lies 1.09 eV above the valence-band top and 1.08 eV below the conduction-band bottom. (0/−1) lies 1.55 eV above the valence-band top and 0.61 eV below the conduction-band bottom.", "Counting from the valence-band top, the study from r²SCAN+rVV10's energies, in the same gap, has (+1/0) at 0.96 eV; (0/−1) at 1.51 eV.", "At a charge of +1, its nearest Te (at first 2.95 Å away) moves about 0.25 Å outwards, and its 2 nearest K (at first 3.52 to 3.54 Å away) move about 0.2 Å outwards. At a charge of 0, with one unpaired electron and 94% of the atoms' spin on one Te and one I, its nearest Te (at first 2.95 Å away) moves about 0.2 Å inwards, and its 2 nearest K (at first 3.52 to 3.54 Å away) move about 0.05 Å outwards. At a charge of −1, its nearest Te (at first 2.95 Å away) moves about 0.5 Å inwards, and its 2 nearest K (at first 3.52 to 3.54 Å away) move by under 0.05 Å on average.", "The remaining notes are on the crystal's structure and ground state.", "Only estimates put some other structures of this formula higher, so one may still be lower. They rest partly on a stored DFT result in our DFT code's r²SCAN, shifted by a fit to the scale of our DFT code's r²SCAN+rVV10, and partly on a structure that a learned potential relaxed, and DFT didn't.", "The ground state's band edges weren't searched for again with spin–orbit coupling, so its gap with that may be too wide."]}, "run_times": {"this_property": ["Our DFT code, r²SCAN single point (18 atoms, 18 k-points): 20 s on 4 vCPUs (AMD EPYC).", "Our DFT code, r²SCAN single point (18 atoms, 60 k-points): 16 s on 16 vCPUs (AMD EPYC).", "Our DFT code, r²SCAN single point with band energies, 6 runs (18 atoms): from 9 s (36 k-points, bands at 4 k-points) to 25 s (18 k-points, bands at 56 k-points) on 16 vCPUs (AMD EPYC), summing to 86 s.", "Our DFT code, HSE06 single point with band energies (18 atoms, 18 k-points, bands at 4 k-points): 3.4 min on 32 vCPUs (AMD EPYC).", "Our DFT code, r²SCAN DFPT Γ-point phonons, permittivity and Born charges with their ground state (18 atoms, 24 k-points, further k-points of its own for the field's response): 3.5 min on 16 vCPUs (Intel Xeon).", "pydefect, finite-size charge corrections, 10 runs: 2 to 3 s each on 4 vCPUs, summing to 22 s.", "Its runs, timed or not, include those on the perfect crystal, and the semilocal search for the defect's structures."]}}